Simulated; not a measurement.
{"formula": "C11H8Br2", "space_group": "P2_1", "property": "relaxed structure and formation energy", "method": {"name": "r²SCAN+rVV10", "program": "dft", "known_error": "On molecular and organic crystals with hydrogen in our tests, none with a Hubbard U, it put 14 formation energies 0.1 eV per atom below their measured enthalpies, and made volumes 5% too small, on average. Its competing phases and elements may have used any of our builds. Put on one zero, their energies agreed within 0.13 meV per atom in nine of ten, but about one magnetic run in fifty ended in another state."}, "notes": ["The hull is built from a list of measured and predicted phases of these elements, in the same method. Most of those were relaxed by a learned potential and then loosely by DFT, which in a few left the potential's cell as it was.", "The formation energy leaves out zero-point energy, which matters with so much hydrogen.", "The cohesive energy is relative to free atoms, and not to free molecules.", "An organic compound can lie far above the hull and still keep, since its bonds change only over high barriers.", "The groups are judged by their atoms' distances, and leave out bonds to metals.", "A label such as C1 counts that element's sites, in the structure's order.", "The formation energy is relative to graphite, H₂ molecules and solid Br₂.", "Our list of phases has no other structure of this formula, so none was compared.", "In a crystal of molecules, the gap in r²SCAN+rVV10 was typically 35 to 45% narrower than by G₀W₀ in our tests."], "structure": {"cell": {"a": 4.229, "b": 15.397, "c": 7.763, "beta": 100.48}, "sites": [["C", "2a", 0.0138, 0, 0.2217], ["C", "2a", 0.0377, 0.5518, 0.6399], ["C", "2a", 0.0698, 0.1368, 0.3687], ["C", "2a", 0.1069, 0.8847, 0.939], ["C", "2a", 0.1707, 0.0319, 0.0904], ["C", "2a", 0.2239, 0.1714, 0.2407], ["C", "2a", 0.2298, 0.9751, 0.9477], ["C", "2a", 0.2723, 0.1188, 0.1031], ["C", "2a", 0.3921, 0.0018, 0.8209], ["C", "2a", 0.4597, 0.9477, 0.6868], ["C", "2a", 0.477, 0.4012, 0.4279], ["H", "2a", 0.0697, 0.4335, 0.7812], ["H", "2a", 0.1296, 0.3778, 0.0271], ["H", "2a", 0.1151, 0.8541, 0.8141], ["H", "2a", 0.1599, 0.5258, 0.5402], ["H", "2a", 0.3094, 0.2379, 0.2488], ["H", "2a", 0.3958, 0.147, 0.0061], ["H", "2a", 0.4259, 0.3608, 0.5309], ["H", "2a", 0.4811, 0.0679, 0.8201], ["Br", "2a", 0.0035, 0.7065, 0.4399], ["Br", "2a", 0.3806, 0.8074, 0.1133]], "relaxed_in": "r²SCAN+rVV10", "before_relaxation": {"source": "a measured one from the Crystallography Open Database", "space_group": "P2_1", "cell": {"a": 4.364, "b": 15.444, "c": 7.821, "beta": 99.67}, "sites": [["C", "2a", 0.0187, 0, 0.2232], ["C", "2a", 0.0323, 0.5514, 0.6376], ["C", "2a", 0.0739, 0.1363, 0.3696], ["C", "2a", 0.121, 0.8835, 0.9434], ["C", "2a", 0.1778, 0.0302, 0.0952], ["C", "2a", 0.2312, 0.17, 0.2457], ["C", "2a", 0.2376, 0.9736, 0.9518], ["C", "2a", 0.2799, 0.1158, 0.11], ["C", "2a", 0.3972, 0.0001, 0.8275], ["C", "2a", 0.4657, 0.9475, 0.6923], ["C", "2a", 0.4773, 0.4014, 0.4214], ["H", "2a", 0.0565, 0.4436, 0.7843], ["H", "2a", 0.0906, 0.3829, 0.0336], ["H", "2a", 0.1185, 0.8608, 0.8275], ["H", "2a", 0.1347, 0.5294, 0.5519], ["H", "2a", 0.3023, 0.2269, 0.2525], ["H", "2a", 0.3853, 0.1378, 0.0256], ["H", "2a", 0.433, 0.3655, 0.5096], ["H", "2a", 0.4668, 0.0571, 0.8318], ["Br", "2a", 0.001, 0.7062, 0.4412], ["Br", "2a", 0.3818, 0.8084, 0.1128]]}}, "values": {"formation_energy_eV_per_atom": 0.126, "energy_above_hull_meV_per_atom": 268, "cohesive_energy_eV_per_atom": 4.94, "band_gap_eV": 2.38, "gap_is_direct": false, "least_direct_gap_eV": 2.59, "density_g_per_cm3": 2.0, "volume_Å3_per_atom": 11.83, "magnetic_order": "none", "covalent_groups_of_non_metals_per_formula_unit": {"C11H8Br2": 1}, "dimensions_of_bonding": 0, "is_polar": true, "nearest_neighbours_Å": {"C–H": 1.07, "C–C": 1.21, "C–Br": 1.9}, "neighbours": {"C1, C2, C6, C8 and C9": "1 H at 1.08 to 1.09 Å and 2 C at 1.36 to 1.40 Å (C–C–C 119 to 124°)", "C3": "2 C at 1.38 and 1.39 Å (121° apart) and 1 Br at 1.90 Å", "C4": "2 H at 1.08 Å (111° apart), 1 C at 1.48 Å and 1 Br at 2.00 Å (C–C–Br 112°)", "C5 and C7": "3 C at 1.36 to 1.48 Å", "C10": "2 C at 1.21 and 1.40 Å (179° apart)", "C11": "1 H at 1.07 Å and 1 C at 1.21 Å", "H1, H2, H3, H4, H5, H6, H7 and H8": "1 C at 1.07 to 1.09 Å", "Br1 and Br2": "1 C at 1.90 to 2.00 Å"}, "lowest_mixture_of_other_formulas": [{"formula": "C", "share_of_atoms": 0.452}, {"formula": "CH4", "space_group": "I-43m", "share_of_atoms": 0.357, "formation_energy_eV_per_atom": -0.258, "structure_is_from": "the Materials Project"}, {"formula": "HBr", "space_group": "Cmc2_1", "share_of_atoms": 0.191, "formation_energy_eV_per_atom": -0.264, "structure_is_from": "the Materials Project"}], "energy_above_that_mixture_meV_per_atom": 268}, "measured": ["Measured at 150 K: a = 4.364 Å, b = 15.444 Å, c = 7.821 Å and β = 99.67° (Lin et al., Organic & biomolecular chemistry, 2017; COD 7155411). The relaxed volume is 4.3% smaller. In the measured cell, the relaxed fractional coordinates put every atom but H within 0.07 Å of its measured place, and every H within 0.22 Å. A measured place of H is often rough, above all where it was found with X-rays, which hardly see H and put it too near the atom that it is bonded to.", "Measured: volume 12.37 Å³/atom (150 K, diffraction)."], "notes_on_the_results": {"notes": ["DFT reaches this structure both by itself and after a learned potential has taken the relaxation's first steps. No distortion of lower symmetry was looked for, except any that an order of spins or orbitals brings, so the crystal may be unstable against one.", "The strongest bonds, judged by their lengths, form separate C₁₁H₈Br₂ groups, and the shortest contact between those is H–H at 2.52 Å. Between atoms other than H it is C–C at 3.21 Å.", "No moments survive from a start with parallel spins.", "The band gap is indirect, from a point near k = (0.43, 0, 0.23) to Γ. The least direct gap lies at a point near k = (0.1, 0, −0.04). Here k is in the reciprocal axes of the conventional cell."]}, "run_times": {"relaxation_and_ground_state": ["The learned potential PET-MAD, first guess at the structure, which DFT may not use (42 atoms): 18 s on 4 vCPUs (Intel Xeon).", "r²SCAN+rVV10 single point, 2 runs (42 atoms, spin-polarised): 11 s (16 k-points) and 12 s (20 k-points) on 16 vCPUs.", "r²SCAN+rVV10 relaxation, 5 runs (42 atoms): from 6 s (24 k-points, 2 steps) to 26 s (16 k-points, 14 steps) on 16 vCPUs, summing to 84 s.", "r²SCAN+rVV10 single point with band energies, 3 runs (42 atoms, 24 k-points): from 9 s (bands at 14 k-points) to 20 s (bands at 103 k-points) on 16 vCPUs, summing to 46 s.", "Together these used 42 vCPU-minutes."]}}